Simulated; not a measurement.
{"formula": "RhCu3Al6", "space_group": "P3m1", "property": "electric field gradients and quadrupole couplings", "method": {"name": "r²SCAN", "program": "dft", "known_error": "In our tests on 74 crystals, 83 quadrupole couplings of various elements lay typically 10% from the measured ones, and within 25% four times in five, though small ones can be far off."}, "caution": "Some of these results are doubtful; see the notes after them.", "values": {"sites": null}, "structure": {"cell": {"a": 4.138, "c": 9.976}, "sites": [["Rh", "1a", 0, 0, 0], ["Cu", "1a", 0, 0, 0.4966], ["Cu", "1b", "1/3", "2/3", 0.1514], ["Cu", "1b", "1/3", "2/3", 0.6449], ["Al", "1a", 0, 0, 0.2497], ["Al", "1a", 0, 0, 0.7511], ["Al", "1b", "1/3", "2/3", 0.3948], ["Al", "1b", "1/3", "2/3", 0.8954], ["Al", "1c", "2/3", "1/3", 0.053], ["Al", "1c", "2/3", "1/3", 0.5743]], "relaxed_in": "r²SCAN", "starting_structure": "a calculated one, made by putting other elements into a structure from the Materials Project or the Crystallography Open Database and relaxing it with the learned potential PET-OMat"}, "ground_state": {"method": "r²SCAN", "program": "dft", "energy_above_hull_meV_per_atom": 0, "magnetic_order": "none"}, "notes_on_the_results": {"notes": ["The gradients are for atoms at rest. Vzz is the tensor's principal value of largest size, in 10²¹ V/m², and η its asymmetry. C_Q is the size of eQVzz/h, for ⁶³Cu, which has spin 3/2 and Q = −220 mb (Stone, IAEA, INDC(NDS)-0833, 2021). A site's number counts its element's sites in the structure's order. None is given as a value, since a gradient at Cu didn't settle.", "At Cu1, Vzz = −0.46 along c (towards a neighbouring Al) and η = 0, so ⁶³Cu has C_Q = 2.46 MHz and its NQR line at 1.23 MHz. A coarser mesh of k-points changes it by 7%.", "The gradient at Cu2 didn't settle, since its Vzz of about −0.02 changes by 0.10 on a coarser mesh of k-points.", "At Cu3, Vzz = −0.65 along c (towards a neighbouring Al) and η = 0, so ⁶³Cu has C_Q = 3.47 MHz and its NQR line at 1.74 MHz.", "By Löwdin's projections, Cu1's d orbitals hold 9.69 electrons, and dxy + dx²−y² − (dxz + dyz)/2 − dz² is 0.00, with z along the axis of Vzz; Cu3's d orbitals hold 9.69 electrons, and dxy + dx²−y² − (dxz + dyz)/2 − dz² is 0.00, with z along the axis of Vzz. These counts move charge from anions to cations, so they compare only between sites with like neighbours, and to about 0.03 electron. A positive imbalance makes Vzz more positive, but uneven p orbitals, which aren't counted, often outweigh it.", "Vzz at other sites: Rh +2.27, Al1 −2.82, Al2 −2.58, Al3 −2.33, Al4 −0.36, Al5 +5.22, Al6 +2.75.", "At another element's site that isn't called unsure, a coarser mesh of k-points may change the gradient by up to a quarter, or by 0.04 × 10²¹ V/m² where it is small."]}, "run_times": {"this_property": ["r²SCAN single point with electric field gradients, 2 runs (10 atoms): 15 s (1,575 k-points) and 24 s (3,087 k-points) on 16 vCPUs (AMD EPYC).", "r²SCAN single point (10 atoms, 576 k-points): 31 s on 4 vCPUs (AMD EPYC).", "Together these used 12 vCPU-minutes."]}}